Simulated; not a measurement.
{"formula": "Eu3Cu2Zn2P4", "space_group": "P-3m1", "property": "surface energy and work function", "of": {"face": "(1 0 -1 1)", "termination": "Eu (out of EuP), with Cu at 0.68 Å, P (out of EuP) at 1.56 Å and P at 1.81 Å beneath it as cut"}, "method": {"name": "r²SCAN on a slab", "program": "dft", "known_error": "In our r²SCAN tests on four faces of Fe and Ni, work functions were 0.25 to 1.0 eV too low, and Fe's mean surface energy matched measurement; other magnets' are untested."}, "notes": ["The slab was started in the crystal's magnetic order, and no other was tried at the face.", "The surface stress is rough: in our test on one face of a metal, it went from 0.8 to 1.9 N/m with the mesh and the thickness.", "The moments are sizes, for each element's outermost atoms, however deep those lie. Each is within a sphere whose radius is about 0.4 of its atom's shortest bond, so a change in that bond at the face changes the value by that alone.", "The cut isn't flat, but goes round some atoms.", "The cut breaks 12.7 Eu–P (2.99 to 3.12 Å), 9.5 Eu–Cu (3.11 Å), 6.4 Eu–Zn (3.45 Å), 3.2 Cu–P (2.34 Å), 3.2 Zn–P (2.43 Å) and 1.6 Zn–Zn (2.97 Å) bonds per nm², for the two new faces together.", "The slab is bare and stoichiometric. A learned potential (PET-OMat) chose its cut and starting positions, from which r²SCAN relaxed it. A reconstruction may have been missed, and no other thickness was tried.", "The remaining notes are on the crystal's structure and ground state.", "r²SCAN puts Eu's filled 4f levels too high, which narrows the gap of a compound of divalent Eu or closes it, and its volume can be 5% too small.", "r²SCAN can choose the wrong magnetic order in a metal."], "caution": "The crystal's structure or ground state is in some doubt; see the notes after the results.", "values": {"surface_energy_J_per_m2": 1.02, "work_function_eV": 2.73, "tensile_surface_stress_averaged_over_directions_N_per_m": -0.1, "outer_atoms_move_out_from_slab_middle_A": {"Eu": -0.12}, "moment_within_spheres_of_topmost_atoms_μB": {"Eu": 6.89}, "their_moment_within_spheres_in_the_crystal_μB": {"Eu": 6.77}}, "structure": {"cell": {"a": 4.045, "c": 15.14}, "sites": [["Eu", "1a", 0, 0, 0], ["Eu", "2c", 0, 0, 0.2715], ["Cu", "2d", "1/3", "2/3", 0.1361], ["Zn", "2d", "1/3", "2/3", 0.5608], ["P", "2d", "1/3", "2/3", 0.3947], ["P", "2d", "1/3", "2/3", 0.8637]], "relaxed_in": "r²SCAN", "starting_structure": "a measured one from the Crystallography Open Database", "slab": {"atoms": 33, "thickness_A": 10.2, "surface_cell": {"a": 4.04, "b": 15.67, "gamma": 82.6}}}, "ground_state": {"method": "r²SCAN", "program": "dft", "energy_above_hull_meV_per_atom": 0, "magnetic_order": "ferromagnetic", "kind_of_order_is_decided_in_this_method": false}, "notes_on_the_results": {"notes": ["The remaining notes are on the crystal's structure and ground state.", "Its volume ends 5% smaller than in the measured structure from which it began, which is beyond the usual error.", "The magnetic order is undecided, since the lowest states are too close to rank with confidence."]}, "run_times": {"this_property": ["The learned potential PET-OMat, first guess at the structure, which DFT may not use (11 atoms): 9 s on 4 vCPUs (AMD EPYC).", "The learned potential PET-OMat, screening and relaxations of candidate slabs, 3 runs (at most 96 atoms): from 63 s (1 face) to 3.3 min (13 faces) on 16 vCPUs (AMD EPYC), summing to 5.4 min.", "r²SCAN relaxation in a fixed cell, 3 runs (spin-polarised, cell with vacuum): from 13 s (11 atoms, 81 k-points, 4 steps) to 6.0 min (66 atoms, 15 k-points, 5 steps) on 16 vCPUs (AMD EPYC), summing to 9.5 min.", "r²SCAN single point, 6 runs (spin-polarised): from 15 s (11 atoms, 196 k-points, cell with vacuum) to 5.9 min (66 atoms, 28 k-points, cell with vacuum) on 16 vCPUs (AMD EPYC), summing to 15 min.", "Together these used 7.9 vCPU-hours.", "These runs were for 3 cuts of its faces together."]}}